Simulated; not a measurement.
{"title": "A matched pair for the selective deposition of HfO₂: HfCp(NMe₂)₃, with no inhibitor, on Cu(111) and on dried SiO₂", "precursor": "HfCp(NMe₂)₃ [(cyclopentadienyl)tris(dimethylamido)hafnium]", "series": ["Selective deposition: each precursor, with no inhibitor, on two surfaces. The first is bare Cu(111), and the second is dried amorphous SiO₂, with strained, exposed Si and 1.4 free OH per nm²", "Selective deposition: HfCp(NMe₂)₃ [(cyclopentadienyl)tris(dimethylamido)hafnium], with no inhibitor, on two surfaces. The first is bare Cu(111), and the second is each member in turn"], "method": "Plane-wave PAW DFT, on periodic slabs. Learned potentials quenched any glass and proposed the poses and paths, and r²SCAN+rVV10 refined the lowest, so it gives the structures, bond lengths and charges. The other functionals' energies are single points on those structures, with hybrids only where the slab has a gap. A lower pose or path may exist, and only a few sorts of first reaction were searched.", "known_errors": "Such calculations failed our test of whether they predict a measured selectivity. A kinetic rule, which we fixed beforehand, turned their energies into a call of growth on one surface, on the other, or with no selectivity. It was right for 22 of 50 published cases (44%), where always saying “no selectivity” is right for 25. Of the 25 selective cases it got 6 and had 3 backwards, and it called 9 of the other 25 selective. Where all the functionals agreed it was right for 19 of 38. On 24 further cases it got 11, as does that same guess. This tests the slabs, the energies and that rule together, and says nothing of any one energy's accuracy. The simpler comparisons of rates that are given here weren't tested themselves, and neither they nor the methods' agreement should be read as a forecast of whether or where a film grows. Each surface is one small, ideal patch, which is taken to stay as it is. A rate is that of the most reactive site that was found, however scarce, so a face with few such sites can seem as reactive as one with many. Steps, grain boundaries, dirt, later reactions, the precursor's decomposition in the gas and the growth of nuclei are left out, so a ratio of first steps' rates isn't a film's selectivity. This method's transition states missed our check against measurements: r²SCAN+rVV10 put 18 of 19, mostly of small molecules on silicon and metals, lower against the gas than experiments do, and was off by 0.38 eV on average (76% of their mean size, or 3.7 decades in a rate at 250 °C), and rev-vdW-DF2 by 0.30 eV (59%). A second check judged r²SCAN+rVV10's mean errors by pass marks that we fixed beforehand. Its measurements are mostly of small molecules, and its desorptions mostly of weakly bound ones, near 200 K. The 55 free-energy barriers to desorption from metals were 22% off, mostly too high, which passes, but is no better than guessing one value for all (rev-vdW-DF2 was 30% off, mostly too low, and misses). Without Au and Ag r²SCAN+rVV10's error is 32%, which would miss. The 31 on bare oxides and graphite were 18% off, which passes (rev-vdW-DF2 was 29% off, and misses). The 20 prefactors of desorption were 1.5 decades off, mostly too high, which only just passes, but is no better than guessing one value for all. The 16 free-energy barriers to a first reaction on metals were 26% off, mostly too low, which misses (rev-vdW-DF2 was 26% off, mostly too low, and misses). The 14 free-energy barriers to a layer's decomposition on metals were 51% off, mostly too high, which misses, and is no better than guessing one value for all (rev-vdW-DF2 was 50% off, and misses). The worst was four times too high, in a perfect layer that left its fragments no free site, and 3 more layers gave no value. The 10 chances that a precursor reacts at a collision were 4.2 decades off, too high in 8, which misses, and is no better than guessing one value for all (rev-vdW-DF2 was 4.0 decades off, too high in 8, and misses). About half of those references are our estimates from the dose that saturates a face, whereas the calculation is for its best site. The 12 chances that H₂ or CH₄ reacts at a collision with a metal were 1.6 decades off, too high in 12, which passes (rev-vdW-DF2 was 1.0 decades off, too high in 10, and passes). The 43 full layers' densities were 27% off, which misses. On metals the outcome was right for 42 of 43 molecules that react on heating, and 18 of 27 that leave whole, which misses. Another 5 of its slowest cases hadn't ended. No rate was checked for a precursor of Mo, Ru or Hf, on a native oxide, or for any precursor on a layer. The dried SiO₂ slab isn't in its lowest form. The values here count from the slab as it was prepared, unless they say otherwise. ", "definitions": "Energies are electronic ones, in eV, with no zero-point term. A binding energy, a top and a reaction energy count from the surface and the molecule apart, and are negative where they lie lower. A reaction's top is its highest saddle, or what stands in for one, and its products may lie higher still. Its barrier is that top above the whole molecule's bound state, as it's given. No barrier was searched between that state and the gas or a path's start, so the desorption barrier is taken as the binding's size. A reaction's values are those of the site where its path was followed, and its product may lie lower at another. A table of the fastest reaction's rates takes each method's own fastest at each temperature. A star marks what is bound to the surface, and ·H a molecule or ligand that has taken up a hydrogen.", "rates": {"about": "Rates are by transition-state theory, from each named method's energies on r²SCAN+rVV10's structures, with a value for each temperature. The spread is the range of the methods' logarithms. rev-vdW-DF2 and optB88-vdW are close kin, so their agreement shows little. Gases are ideal, with their translation, rigid rotation, symmetry number and spin. Calculated vibrations are r²SCAN+rVV10's harmonic ones, of the whole molecule and of the surface's light atoms that it engages. A small imaginary one counts as real, and any under 50 cm⁻¹ is raised to that. Estimated vibrations come from a rule of ours, which turns a gas's rigid motions into soft vibrations and is fitted to calculated ones, so their prefactors are only typical ones. On 919 calculated states, most of them outside that fit, it misses the free energy's thermal part by 12% on average (about 13-fold in a rate at 280 °C), and by far more with bulky ligands, so it's shifted to match a like calculated state where there is one. Every site is taken to cover 0.2 nm², to match the calculated one, to ignore its neighbours and to trap each molecule that strikes it while it's empty. Desorption follows from that by detailed balance. “At once” marks a constant over kT/h, about 10¹³ s⁻¹, where this theory fails and no spread is given. A reaction's rate is how fast an unreacted site is converted for good, if that were its only reaction. A product can fall back until its by-product leaves, or until a further step uses it up, which is assumed to take a second. Only the time that a site spends unreacted is counted, so a rate can exceed that step's. An H atom that splits off an arriving molecule on a metal is assumed not to return. The rate includes the wait for a molecule, so it can't exceed the collisions, and methods that all reach that limit may still differ on the barrier. Tunnelling, other conformers and a weakly bound molecule's free gliding are left out, so the spread isn't the whole error. These are single steps on an ideal face, and not rates of growth.", "celsius": [150, 250, 350], "pressures_Pa": {"precursor": 10}}, "surfaces": {"Cu(111)": {"is": "bare Cu(111)", "work_function_eV": {"r²SCAN+rVV10": 4.93}}, "dried SiO₂": {"is": "dried amorphous SiO₂, with strained, exposed Si and 1.4 free OH per nm²", "note": "This is one patch of 1.5 nm² of one glass, whose sites differ from each other and from other patches'. It has strained small rings, and hollows about 5 Å deep. Its two silanols are a vicinal pair, with no hydrogen bond. One top Si is strongly flattened, and may be unusually reactive.", "slab's_band_edges_from_the_vacuum_eV": {"r²SCAN+rVV10": {"highest_filled": -8.0, "lowest_empty": -2.2}, "HSE06-D3(BJ)": {"highest_filled": -8.93, "lowest_empty": -2.02}}}}, "precursor_on_the_clean_surfaces": {"Cu(111)": {"cell": "0.88 nm², 64 atoms before the gas, 4×4 k-points and 510 eV", "doubts": ["Some of these results are doubtful; see the notes after them."], "whole_molecule": {"held_by": "3 bonds between its N and the face's Cu and 3 bonds between its Hf and the face's Cu", "shortest_distances_Å": {"its N to the face's Cu": 2.24, "its Hf to the face's Cu": 3.09}, "its_most_stretched_bond": "Hf–N, by 4%", "bader_charge_of_the_bound_molecule_e": 0.0, "binding_energy_eV": {"r²SCAN+rVV10": -1.37, "rev-vdW-DF2": -0.8, "optB88-vdW": -1.01, "spread": "0.57 eV (42%)"}, "vibrations": "calculated", "desorption": {"log10_rate_constant_per_second": {"r²SCAN+rVV10": [5.9, 8.9, 10.8], "rev-vdW-DF2": [12.6, "at once", "at once"], "optB88-vdW": [10.1, 12.3, "at once"], "spread": [6.7, null, null]}}}, "fastest_reaction_by_r²SCAN+rVV10_at_250_C": {"equation": "HfCp(NMe₂)₃ → C₁₁H₂₂HfN₃* + H*, by C–H scission", "doubts": ["Some of these results are doubtful; see the notes after them."], "sort": "scission of one of its C–H bonds", "lengths_at_its_top_Å": {"C–H, parting": 1.83}, "bader_charge_of_the_gas's_atoms_at_its_end_e": 0.03, "barrier_eV": {"r²SCAN+rVV10": 0.72, "rev-vdW-DF2": 0.46, "optB88-vdW": 0.47, "spread": "0.26 eV (36%)"}, "top_eV": {"r²SCAN+rVV10": -0.64, "rev-vdW-DF2": -0.34, "optB88-vdW": -0.53, "spread": "0.30 eV (47%)"}, "reaction_energy_eV": {"r²SCAN+rVV10": -0.87, "rev-vdW-DF2": -0.5, "optB88-vdW": -0.7, "spread": "0.37 eV (43%)"}, "vibrations": "calculated", "notes_on_the_results": {"doubts": ["By r²SCAN+rVV10 at 250 °C its H could return within a second, so its rate holds only if that H is carried off."]}}, "other_reactions": [{"equation": "HfCp(NMe₂)₃ → Hf(C₅H₅)(NMe₂)₂* + NMe₂*", "doubts": ["Some of these results are doubtful; see the notes after them."], "r²SCAN+rVV10": {"top_eV": -0.77, "reaction_energy_eV": -1.3}, "notes_on_the_results": {"doubts": ["At 250 °C its product mostly falls back.", "On its path the molecule comes near its periodic image, so the values include that contact."]}}, {"equation": "HfCp(NMe₂)₃ → Hf(NMe₂)₃* + C₅H₅*", "doubts": ["Some of these results are doubtful; see the notes after them."], "r²SCAN+rVV10": {"top_eV": -0.23, "reaction_energy_eV": -1.75}, "notes_on_the_results": {"doubts": ["Another proposed path, which might be lower, came to nothing in DFT.", "On its path the molecule comes near its periodic image, so the values include that contact.", "Its reaction energy is that of a lower form of the product, to which no way was calculated."]}}], "notes_on_the_results": {"doubts": ["The bound molecule comes within 2.3 Å of its periodic image, so its energy includes that contact."]}}, "dried SiO₂": {"cell": "1.45 nm², 95 atoms before the gas, 1×1 k-points and 540 eV", "doubts": ["Some of these results are doubtful; see the notes after them."], "whole_molecule": {"held_by": "1 bond between its Hf and the face's O and 2 bonds between its N and the face's Si", "shortest_distances_Å": {"its Hf to the face's O": 2.04, "its N to the face's Si": 1.84}, "its_most_stretched_bond": "Hf–N, by 23%", "bader_charge_of_the_bound_molecule_e": 0.01, "binding_energy_eV": {"r²SCAN+rVV10": -3.59, "rev-vdW-DF2": -3.23, "optB88-vdW": -3.57, "HSE06-D3(BJ)": -3.62, "ωB97M-V": -3.8, "spread": "0.57 eV (16%)"}, "vibrations": "calculated", "desorption": {"log10_rate_constant_per_second": {"r²SCAN+rVV10": [-16.8, -9.1, -3.9], "rev-vdW-DF2": [-12.5, -5.7, -1.0], "optB88-vdW": [-16.6, -8.9, -3.8], "HSE06-D3(BJ)": [-17.2, -9.4, -4.2], "ωB97M-V": [-19.3, -11.1, -5.6], "spread": [6.8, 5.4, 4.6]}}}, "fastest_reaction_by_r²SCAN+rVV10_at_250_C": {"equation": "HfCp(NMe₂)₃ → Hf(C₅H₅)(NMe₂)₂* + NMe₂*, opening one of the face's Si–O bonds", "doubts": ["Some of these results are doubtful; see the notes after them."], "sort": "scission of its Hf–NMe₂ bond", "lengths_at_its_top_Å": {"Hf–N, parting": 2.44, "O–Si, parting": 2.16, "Hf–O, forming": 2.36, "N–Si, forming": 1.8}, "bader_charge_of_the_gas's_atoms_at_its_end_e": -0.03, "barrier_eV": {"r²SCAN+rVV10": 1.28, "rev-vdW-DF2": 1.24, "optB88-vdW": 1.21, "HSE06-D3(BJ)": 1.25, "ωB97M-V": 1.32, "spread": "0.11 eV (9%)"}, "top_eV": {"r²SCAN+rVV10": -2.31, "rev-vdW-DF2": -1.99, "optB88-vdW": -2.36, "HSE06-D3(BJ)": -2.37, "ωB97M-V": -2.48, "spread": "0.49 eV (21%)"}, "reaction_energy_eV": {"r²SCAN+rVV10": -3.85, "rev-vdW-DF2": -3.41, "optB88-vdW": -3.85, "HSE06-D3(BJ)": -4.06, "ωB97M-V": -3.91, "spread": "0.65 eV (17%)"}, "vibrations": "calculated and estimated", "notes_on_the_results": {"doubts": ["Another proposed path, which might be lower, came to nothing in DFT.", "Its top has no imaginary vibration among the atoms that were moved, so it's very flat, or needs more of the face to move."]}}, "notes_on_the_results": {"doubts": ["The bound molecule has a bond far longer than in the gas (Hf–N, by 23%), so it's only loosely called whole."]}}}, "comparison": {"about": "These are calculated steps on ideal slabs, and no forecast of whether or where a film grows, even where the methods agree. A rule that we built on such steps called 22 of 50 published cases of selective deposition rightly (44%), where always saying “no selectivity” gets 25. What follows comes from the same states as the rates above. The precursor's uptake is how often an empty site gains it for at least a second. Where the bound molecule stays that long, every collision is assumed to count, less any that a calculated saddle before that state turns back. Otherwise it's the collisions times the chance of its likeliest reaction that leaves its central atom there. It has a range where a product can fall back or carry that atom off, or where the whole molecule, if it ignored its neighbours, would fill most sites but leaves within a second, as the further step that uses that state up takes a second or no time. Where r²SCAN+rVV10 has a by-product leave within that second, its calculated exit is the further step, and gives no range.", "log10_of_the_precursor's_uptake_on_Cu(111)_over_that_on_dried SiO₂": {"r²SCAN+rVV10": [0.0, -0.1, -0.8], "rev-vdW-DF2": [-1.6, -2.5, -3.1], "optB88-vdW": [-0.1, -0.8, -1.6], "spread": [1.6, 2.4, 2.3]}, "at_250_C": "By r²SCAN+rVV10, on Cu(111) the precursor is taken up by reacting (HfCp(NMe₂)₃ → C₁₁H₂₂HfN₃* + H*, by C–H scission), at about 10^4 s⁻¹. On Cu(111) that holds only if the H that it loses doesn't return, which is unlikely unless it reacts further, as the step is uphill in free energy even with that H gone as H₂. On dried SiO₂ the precursor binds by 3.6 eV and stays, and is assumed to be taken up at every collision, which is an upper limit, as any barrier on its way in is left out. On dried SiO₂ its bound state already has a bond far longer than in the gas, and so is partly reacted. Its calculated uptake is within tenfold on the two by r²SCAN+rVV10 and optB88-vdW, but at least tenfold faster on dried SiO₂ by rev-vdW-DF2. It's over 1 s⁻¹ on both by all 3 methods."}, "run_times": {"about": "Measured hours of all the calculations that this pair draws on, most of which other records share. A card is a GPU.", "programs": ["dft", "dft", "PET-MAD-S 1.6.0", "dft-python", "simple-dftd3 1.7"], "r²SCAN+rVV10": {"core_hours": 980.05}, "rev-vdW-DF2": {"core_hours": 44.84}, "optB88-vdW": {"core_hours": 42.15}, "HSE06-D3(BJ)": {"core_hours": 5.68}, "ωB97M-V": {"core_hours": 18.36, "card_hours": 0.01}, "searches, and other runs": {"core_hours": 260.91, "card_hours": 0.1}}}